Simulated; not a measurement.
{"formula": "SbI3", "space_group": "R-3", "property": "relaxed structure and ground state", "method": {"name": "AM05", "program": "VASP 6.6.1", "in_general": "The crystal is relaxed with density functional theory in VASP, a plane-wave PAW code, using AM05, a GGA functional, with spin. DFT starts from a learned potential's guess (PET-MAD or PET-OMat) where that lies near the starting structure, and from the starting structure too where the guess goes far. A few collinear magnetic orders are tried wherever a moment survives, and the relaxation keeps the starting symmetry unless such an order lowers it. All this is at 0 K, for perfectly ordered crystals, without zero-point energy, spin–orbit coupling, a Hubbard U or long-range dispersion forces. VASP gives the energies, forces and stresses, and our own optimiser moves the atoms and the cell, with the stress corrected for the finite cutoff.", "caveats": ["Spin–orbit coupling, which is left out, may narrow this gap. In our tests on 207 iodides, pooled over methods from PBE and r²SCAN to hybrids and G₀W₀, it took 0.2 eV off the gap in the median, and up to 0.5."]}, "caution": "Some of these results are doubtful; see the notes after them.", "structure": {"cell": {"a": 7.601, "c": 36.541}, "sites": [["Sb", "6c", 0, 0, 0.1667], ["I", "18f", 0.0225, 0.3333, 0.8818]], "relaxed_in": "AM05", "starting_structure": "a measured one from the Crystallography Open Database", "before_relaxation": {"space_group": "R-3", "cell": {"a": 7.48, "c": 20.9}, "sites": [["Sb", "6c", 0, 0, 0.182], ["I", "18f", 0.002, 0.3415, 0.9195]]}}, "values": {"volume_Å3_per_atom": 76.18, "density_g_per_cm3": 2.74, "formation_energy_eV_per_atom": -0.345, "band_gap_eV": 2.24, "least_direct_gap_eV": 2.38, "magnetic_order": "none"}, "measured": ["The calculation began from the structure of COD 8104286 (Zeitschrift für Kristallographie 123, 67, 1966)."], "notes_on_the_results": {"notes": ["Relaxed SbI₃: space group R-3, 8 atoms in the primitive cell, 76.18 Å³ per atom, 2.74 g/cm³", "Neighbours: Sb has 6 I at 3.02 Å [SbI₆ octahedron, angles 87 to 95°]. I has 2 Sb at 3.02 Å (93° apart).", "The strongest bonds, judged by their lengths, form layers.", "DFT ends in this structure both from the starting structure and from a learned potential's guess.", "Formation energy: −0.345 eV per atom, from rhombohedral Sb (space group R-3m) and solid I₂ (space group Cmce).", "Magnetism: no moments survive from a start with parallel spins.", "Band gap (AM05): 2.24 eV, indirect, from a point near k = (0.25, 0, 1.33) to the zone-boundary point k = (0, 0, 1.5). At their nearest, the two edges' k-points lie 0.24 Å⁻¹ apart. The least direct gap is 2.38 eV, at a point near k = (0.11, 0.16, 0.72). Spin–orbit coupling, which is left out, may narrow this gap. In our tests on 207 iodides, pooled over methods from PBE and r²SCAN to hybrids and G₀W₀, it took 0.2 eV off the gap in the median, and up to 0.5. Here k is in the reciprocal axes of the conventional cell."], "on_the_method": {"caveats": ["Its layers, chains or molecules are all but unbound in this functional, so its volume probably depends on where the relaxation stopped."]}}, "run_times": {"this_calculation": ["VASP, AM05 single point, 2 runs (8 atoms, 16 k-points, spin-polarised, light settings): 18 to 19 s each on 16 vCPUs.", "The learned potential PET-OMat, finite-difference Hessian to precondition DFT's relaxation, 8 runs (8 atoms): 8 to 16 s each on 4 vCPUs (AMD EPYC), summing to 95 s.", "VASP, AM05 relaxation, 8 runs (8 atoms): from 10 min (16 k-points, 20 steps) to 28 min (2×2×2 k-mesh, cell with vacuum, 6 steps) on 16 vCPUs, summing to 2.3 h.", "VASP, AM05 single point with band energies (8 atoms, 25 k-points, bands at 117 k-points, cell with vacuum): 16 min on 16 vCPUs (AMD EPYC).", "Together these used 42 vCPU-hours."]}}